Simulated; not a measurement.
{"fragment": "SiCl4", "formula": "SiCl4", "covered_by": "Ni*, 9 in the cell, or 7.8 a nm²", "face": "NiSi(111)", "about": "Part of a network of reactions for the thermal atomic layer deposition of NiSi on itself. The slab was cut from the crystal at rev-vdW-DF2's lattice (a = 5.156, b = 3.364, c = 5.600 Å), and is 8.2 Å thick, with its lowest 57% of atoms held and Ni and Si outermost. In rev-vdW-DF2 it had the lowest surface energy, by only 1 to 3%, of 39 endings of 9 low-index faces that aren't polar, each in its smallest cell, at chemical potentials midway between those of the film's equilibria with its two neighbouring solids. In rev-vdW-DF2's tests of this slab with Cl, CO and an adatom, a finer k-mesh than the energies' moved an energy of adsorption by up to 0.01 eV (0.8%), a wider cell (where the site was the same) by 0.009 eV (0.7%), and more held layers by 0.03 eV (2.3%), where the percentages are of those energies' mean size.", "method": "Plane-wave PAW DFT in our DFT code. rev-vdW-DF2 made the structures and vibrations, from starts that learned potentials proposed, and r²SCAN+rVV10, optB88-vdW and RPBE are single points on those structures. optB88-vdW is close kin to rev-vdW-DF2, so their agreement shows little. RPBE has no dispersion, so it binds large fragments too weakly, to the slab and to each other. A star marks what is adsorbed. Energies are electronic, with no zero-point energy unless they say so. PET-MAD ran with D3 dispersion. The slab is Ni42Si48, with its lowest 51 atoms held, in a cell of 1.16 nm² by 27.5 Å, with a dipole correction. Its k-mesh is 2×2 shifted for structures and 3×3 shifted for energies, which are extrapolated from a Gaussian smearing of 0.2 eV. Each energy had a search for lower electronic states. rev-vdW-DF2's also tested for a magnet, and the other methods have spin only where it found one. But r²SCAN+rVV10, which favours magnets, was tried with spin on this layer in any case. In a bond or a structure the slab's atoms are marked (s) and the layer's (l), and z is from the slab's highest atom under the layer alone. Atoms count as bonded within 1.22 times the sum of their covalent radii plus 0.1 Å, and hollows of different stacking aren't told apart. Wavenumbers are with the slab held still, so by the reduced mass the stretch of a bond to one of its atoms is too low, by up to about half where that atom is much the lighter. The layer is held still too, so the stretch of a heavy atom's bond to one of its light atoms can be several times too low. The layer serves as the surface. Its atoms stay near their places in the lowest arrangement found in which all touch the slab, and none of the slab's moves by over about 1.8 Å. Each energy is taken against that layer alone. Whatever the equation names is added to the whole layer. Whether such a layer would form, or last at a process's temperature, isn't tested here.", "the_layer_alone_in_rev-vdW-DF2": {"copies_by_their_bonds": {"Ni to 1 Ni and 3 Si": 6, "Ni to 2 Ni and 3 Si": 3}, "contacts_of_bonding_length_between_copies": {"Ni–Ni": 9}}, "known_errors": ["Against 9 binding energies of H, O and small molecules on Ru, Rh and Ir, derived from measurements, the mean absolute error was 0.33 eV (29% of the mean size) in rev-vdW-DF2, 0.49 (43%) in r²SCAN+rVV10, 0.33 (29%) in optB88-vdW and 0.29 (25%) in RPBE. In rev-vdW-DF2, all of them were too strong. RPBE's error is mostly that of NH₃ and two alkanes, which it binds too weakly or not at all. In rev-vdW-DF2, 7 differences between them of over 0.2 eV (0.61 on average) were 25% off, and 100% had the right sign. So rev-vdW-DF2 missed our pass mark (0.2 eV and 25%, with differences under 50% off and 85% right in sign). Trends between faces are barely tested. No measured case had a halogen, a precursor or a large ligand, or was on Mo or a compound.", "That check is of clean faces. Among spectators only two values were checked, water's binding among O on Ru and CO's barrier to burning among O on Rh (with 0.44 of a layer, against the measured 0.5), and the mean absolute error was 0.18 eV (20% of the mean size) in rev-vdW-DF2, 0.33 (37%) in r²SCAN+rVV10, 0.18 (21%) in optB88-vdW and 0.27 (30%) in RPBE. These are too few for a pass.", "A lower arrangement may exist. A fragment that is no step's reactant has seldom had such a start.", "Of 161 random states and tops on covered faces, a search twice as long from another seed found one lower by over 0.1 eV for 29 (18%), by 1.12 eV at most, and only a higher one for 25. It found one for 1 of the 2 that had none.", "In 14 random cases with no spin in the narrower cells, VASP's r²SCAN+rVV10 gave the saddles' heights over their two ends within 0.008 eV of this program's on average (1.0% of their mean size), and 0.04 eV at worst."], "search": "The learned potential PET-MAD relaxed 112 starts, and then 96 changes to the lowest. The starts brought the free molecule down onto the layer, so a lower form may lie behind a barrier. Another learned potential relaxed the lowest again, with more starts. DFT relaxed 5 of the proposed structures.", "reaction": "SiCl4(g) → SiCl4*", "its_energy_eV": {"covered": {"rev-vdW-DF2": -0.87, "r²SCAN+rVV10": -1.12, "optB88-vdW": -0.93, "RPBE": 0.14, "range": "1.26 eV, 165% of their mean size (0.25 eV without RPBE)", "signs": "differ, but only by RPBE's"}, "clean": {"rev-vdW-DF2": -0.41, "r²SCAN+rVV10": -0.44, "optB88-vdW": -0.52, "RPBE": 0.24}}, "rise_from_the_clean_face_eV": {"rev-vdW-DF2": -0.46, "r²SCAN+rVV10": -0.68, "optB88-vdW": -0.41, "RPBE": -0.1, "range": "0.58 eV, 141% of their mean size (0.27 eV without RPBE)", "signs": "agree"}, "in_rev-vdW-DF2": {"bonded": "Cl to 1 Ni (×2)", "bonded_on_the_clean_face": "no bond to the slab", "bonds_to_the_slab_Å": {"Cl3–Ni(l)": [2.32], "Cl4–Ni(l)": [2.37]}, "own_bonds_Å": {"Cl1–Si2": 2.02, "Si2–Cl3": 2.07, "Si2–Cl4": 2.07, "Si2–Cl5": 2.03}, "bader_charge_e": -0.02, "bader_charges_e": {"Cl1": -0.72, "Si2": 2.82, "Cl3": -0.7, "Cl4": -0.71, "Cl5": -0.71}, "work_function_eV": {"the_layer_alone": 4.85, "with_it": 4.21}, "wavenumbers_cm-1": "17 28 34 43 86 88 151 161 195 196 203 368 521 562 601", "structure_Å": "Cl1 0.00 0.00 3.37; Si2 -1.16 1.56 3.91; Cl3 -0.29 3.33 3.30; Cl4 -3.03 1.42 3.02; Cl5 -1.43 1.62 5.93; Ni(l) -0.43 3.34 0.99; Ni(l) -2.48 1.81 0.75"}, "notes": ["SiCl4* is bound differently on the clean face (no bond to the slab), so the two faces' values are of unlike states."], "run_times": ["a search for a fragment's layers with the learned potential PET-MAD (117 atoms): 2,787 s on 16 vCPUs (AMD EPYC).", "anneals by molecular dynamics, and relaxations with a learned potential, and not DFT (99 atoms): 106 s on one shared H100.", "relaxations with a learned potential, and not DFT, 2 runs (99 to 104 atoms): 1 to 7 s each on one shared H100.", "rev-vdW-DF2 relaxation of a slab in our DFT code, 9 runs (99 to 104 atoms): 80 to 438 s each on 16 vCPUs (AMD EPYC, Intel Xeon).", "rev-vdW-DF2 single point on a slab in our DFT code, with a search for lower electronic states, 4 runs (99 to 104 atoms): 62 to 419 s each on 16 vCPUs (AMD EPYC, Intel Xeon).", "a search for a fragment's poses with the learned potential PET-MAD (104 atoms): 883 s on 16 vCPUs (AMD EPYC).", "r²SCAN+rVV10 single point on a slab in our DFT code, with a search for lower electronic states, 3 runs (99 to 104 atoms): 183 to 416 s each on 16 vCPUs (AMD EPYC).", "optB88-vdW single point on a slab in our DFT code, with a search for lower electronic states, 2 runs (99 to 104 atoms): 49 to 57 s each on 16 vCPUs (AMD EPYC).", "RPBE single point on a slab in our DFT code, with a search for lower electronic states, 2 runs (99 to 104 atoms): 40 to 105 s each on 16 vCPUs (AMD EPYC, Intel Xeon).", "rev-vdW-DF2 force constants of an adsorbate by finite differences in our DFT code (104 atoms): 1,281 s on 16 vCPUs (Intel Xeon).", "r²SCAN+rVV10 single point on a slab in our DFT code, with a search for lower electronic states (104 atoms): 478 s on 32 vCPUs (AMD EPYC)."]}